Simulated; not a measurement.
{"material": "amorphous SiO₂/largely crystalline HfO₂ with an oxide layer of 75% Al and 25% Ac", "family": "dipole layers between amorphous silica and largely crystalline hafnia", "design": {"dopant": "Ac", "codopant": "Al", "share": 75}, "added_cations_1e14_per_cm2": {"Ac": 1.81, "Al": 5.44}, "method": "Learned potentials made this structure. NEP89 quenched the two films, and PET-MAD relaxed them, and then, with every mass set to 25 u, melted the middle of the stack at 5000 K, held it at 3200 K for 4.5 ps, cooled it to 1400 K in 9 ps and then to 100 K, and relaxed it. r²SCAN at 500 eV (PAW, Γ point, dipole correction) then relaxed it for up to 12 steps, towards 0.12 eV/Å. Atoms tagged 0 stayed where the potentials put them, and those tagged 2 moved as one body. The undoped stacks' and crystalline oxides' values were calculated beforehand in the DFT code, with the same PAW files. A threshold shift is the vacuum step of a blank, which is the same stack with a layer of HfO₂, less this stack's.", "check_against_measurements": "This method missed its check: for six elements, differences between mean shifts were 0.32 V off, where 0.25 was allowed and predicting no change gives 0.44. That supports a large change's direction, and not its size. The other quantities are unchecked. No measured shift was compared for Ac. Measured with Al alone, in other stacks: +40 mV for each 10¹⁴/cm² (Suarez-Segovia et al., IEEE Electron Device Letters), and +0.12 V for 0.56 nm of its oxide (Zheng et al., IEEE Transactions on Electron Devices, 2022).", "limits": "There is no silicon channel, gate metal or fixed charge, and the layer was put at the interface by hand. The potentials have no explicit long-range electrostatics. PET-MAD's energies favour large dipoles more than r²SCAN's do, so it probably exaggerates differences between layers. The slab's free faces can set its gap. The melt's height is fixed by an assumed volume for each oxide, which the added thickness mostly repeats.", "note": "This is one small glass. Its step scatters from glass to glass by 0.6 to 1.2 V, depending on the layer, so only the mean of many is a prediction. A state's shares are as the DFT code divides it among the atoms, and another division would give other shares.", "zero_of_the_shifts": "The blank only adds HfO₂ to HfO₂, which should shift nothing, yet its vacuum step lies 0.26 ± 0.05 V from that of the stack with no layer, for an unknown cause. So the zero of these shifts is unsure by about that much, and those from the blank were mostly more negative than the measured ones. This layer's mean shift is negative from the blank and positive from the stack with no layer, so the calculation doesn't show which way it moves a threshold.", "threshold_shift_of_all_cells_V": {"mean": -0.082, "standard_error": 0.082, "cells": 128, "mean_from_the_stack_with_no_layer": 0.183}, "r2SCAN": {"vacuum_step_hafnia_less_silica_eV": -1.628, "slab_gap_eV": 4.338, "highest_filled_state_shares": {"O": 0.95, "Si": 0.0, "Hf": 0.04, "Al": 0.0, "Ac": 0.0}, "lowest_empty_state_shares": {"O": 0.39, "Si": 0.0, "Hf": 0.61, "Al": 0.0, "Ac": 0.0}, "threshold_shift_V": -0.296, "largest_force_left_eV_per_angstrom": 0.068, "dopants": {"Ac": {"effective_coordination_number": 5.93, "oxygen_bond_angstrom": 2.574, "share_of_its_oxygens_on_Si": 0.62, "share_of_its_oxygens_on_Hf": 0.62}, "Al": {"effective_coordination_number": 4.25, "oxygen_bond_angstrom": 1.794, "share_of_its_oxygens_on_Si": 0.3, "share_of_its_oxygens_on_Hf": 0.6}}, "Si_O_Si_bridges": 39, "oxygens_on_one_Si": 18, "O_O_bonds": 0}, "structure_from_the_learned_potentials": {"cell_angstrom": [10.5, 10.5, 29.0], "elements": "O O O O O Si O Si O O O O Si O Si O Si O Si O O O O Si O Si Si Si O Si O O O Si O Si Si O Si Si O O Si O O Si O Si O O O O O O O Si Si O O O O Si O O O O O O Si O O Si O O O O Hf O Hf Hf Hf Hf O O O O O O O Hf O O O O O O Hf O Hf Hf O O O O O O Hf O O O O Hf O Hf O O O Hf O Hf O O O O Hf O O O O O Hf Hf Hf O O Hf Hf O O Hf O Hf Hf Hf Al Al O Al Ac O O Al O O O O Al O Al Ac O O O O", "tags": "11101000101010011001111111101001000111111101001000110011101000000100001011211122222121222121112122121111212211212121222222112212221211111211211211111111111111111111", "positions_angstrom": [[4.674, 1.085, 10.913], [2.45, 7.475, 9.849], [5.494, 8.665, 14.579], [7.817, 4.798, 8.196], [3.274, 5.859, 11.898], [1.522, 1.25, 6.445], [5.402, 3.393, 7.939], [4.64, 0.647, 6.576], [6.84, 10.448, 13.183], [2.52, 8.545, 5.625], [4.298, 4.473, 10.007], [1.077, 5.396, 6.926], [4.835, 0.019, 9.68], [9.558, 6.74, 8.157], [8.636, 4.002, 7.04], [9.623, 0.89, 9.471], [2.094, 6.689, 11.192], [3.071, 0.876, 6.331], [10.462, 2.067, 8.799], [1.682, 7.816, 12.257], [0.633, 7.341, 18.732], [7.681, 7.074, 9.876], [3.44, 0.774, 13.427], [10.474, 4.289, 10.96], [10.335, 9.722, 17.757], [2.213, 6.825, 18.653], [6.82, 8.967, 13.701], [1.106, 8.886, 6.343], [7.47, 1.465, 10.853], [4.436, 5.568, 5.944], [0.708, 10.421, 5.882], [0.466, 3.04, 10.046], [4.964, 9.688, 5.943], [10.241, 6.297, 6.738], [1.336, 2.779, 5.84], [1.567, 7.777, 13.877], [5.597, 5.213, 14.127], [2.787, 8.528, 14.646], [4.201, 1.695, 12.348], [8.829, 0.59, 10.842], [5.471, 4.827, 12.514], [9.143, 4.97, 10.348], [2.011, 4.146, 6.472], [9.511, 1.097, 12.265], [1.316, 8.785, 7.969], [4.153, 4.334, 8.424], [3.446, 3.151, 12.123], [5.995, 3.208, 6.415], [0.04, 7.7, 5.96], [4.352, 5.691, 7.565], [10.028, 3.952, 12.474], [0.982, 5.552, 10.922], [7.597, 3.036, 6.309], [9.241, 5.176, 6.07], [3.265, 9.995, 9.705], [4.155, 4.55, 11.617], [7.251, 8.457, 10.685], [9.753, 3.099, 7.781], [8.526, 9.481, 10.761], [5.626, 4.54, 5.55], [3.855, 8.33, 7.864], [4.02, 8.399, 6.234], [4.667, 7.1, 5.498], [5.421, 1.825, 5.811], [1.115, 1.322, 7.99], [5.953, 9.33, 10.052], [2.792, 3.655, 7.825], [5.012, 0.698, 8.161], [2.661, 8.774, 8.886], [3.067, 4.83, 5.43], [5.606, 2.14, 13.046], [8.626, 5.834, 9.126], [3.961, 1.181, 18.317], [0.404, 4.793, 17.694], [2.274, 1.899, 23.569], [4.242, 6.033, 14.597], [4.064, 4.039, 19.467], [5.81, 0.322, 19.836], [7.524, 8.297, 23.142], [2.272, 5.711, 22.046], [0.524, 8.298, 23.144], [0.524, 3.046, 23.144], [7.524, 6.824, 21.754], [8.191, 7.713, 18.866], [0.523, 9.548, 21.559], [2.819, 6.623, 17.174], [0.524, 1.575, 21.754], [5.775, 7.152, 23.568], [0.524, 4.298, 21.561], [0.409, 3.857, 19.483], [9.272, 9.591, 23.515], [0.676, 1.999, 17.723], [2.414, 5.589, 19.725], [9.201, 2.774, 19.491], [9.273, 1.899, 23.567], [9.302, 10.485, 19.881], [4.024, 8.297, 23.145], [7.523, 1.574, 21.753], [9.832, 9.287, 15.738], [5.773, 5.71, 22.046], [2.55, 1.871, 16.084], [2.155, 0.102, 19.839], [5.514, 1.289, 15.884], [5.391, 5.576, 19.887], [2.273, 7.15, 23.57], [9.648, 5.455, 19.953], [5.772, 0.461, 22.043], [9.273, 7.15, 23.569], [3.447, 3.792, 17.594], [2.267, 2.934, 19.625], [4.021, 4.296, 21.563], [4.324, 7.665, 15.872], [7.523, 9.548, 21.558], [6.424, 6.635, 18.606], [4.021, 9.547, 21.56], [5.632, 8.4, 19.27], [2.271, 9.592, 23.518], [2.273, 0.462, 22.044], [0.524, 6.825, 21.755], [9.274, 0.462, 22.042], [5.773, 1.901, 23.568], [5.773, 4.342, 23.52], [3.944, 9.431, 16.997], [2.703, 8.224, 19.35], [7.523, 3.046, 23.144], [4.024, 1.574, 21.755], [9.444, 0.828, 16.008], [4.023, 6.823, 21.758], [7.521, 4.298, 21.561], [2.27, 4.341, 23.521], [5.969, 1.426, 17.822], [9.274, 5.711, 22.045], [7.4, 9.432, 19.518], [5.878, 3.081, 19.178], [7.765, 5.138, 18.208], [3.239, 0.085, 15.309], [4.011, 9.8, 19.211], [9.273, 4.34, 23.517], [7.462, 10.481, 17.836], [0.696, 9.286, 19.481], [5.774, 9.592, 23.517], [9.248, 1.154, 18.029], [9.536, 6.241, 18.007], [4.024, 3.046, 23.145], [7.629, 3.585, 19.043], [0.676, 1.524, 15.889], [5.693, 6.724, 16.88], [6.225, 2.41, 14.727], [9.128, 6.47, 13.83], [7.694, 2.477, 17.573], [5.41, 3.891, 15.055], [9.66, 2.488, 13.42], [9.587, 7.26, 16.273], [0.141, 8.526, 14.07], [1.243, 10.366, 15.527], [7.035, 5.857, 14.348], [7.184, 1.486, 12.551], [8.145, 8.715, 14.625], [2.54, 2.194, 17.931], [2.419, 4.488, 15.495], [6.995, 8.023, 12.288], [0.367, 2.737, 14.673], [7.891, 2.476, 13.913], [1.254, 6.253, 14.349]]}, "structure_after_r2SCAN": {"cell_angstrom": [10.5, 10.5, 29.0], "elements": "O O O O O Si O Si O O O O Si O Si O Si O Si O O O O Si O Si Si Si O Si O O O Si O Si Si O Si Si O O Si O O Si O Si O O O O O O O Si Si O O O O Si O O O O O O Si O O Si O O O O Hf O Hf Hf Hf Hf O O O O O O O Hf O O O O O O Hf O Hf Hf O O O O O O Hf O O O O Hf O Hf O O O Hf O Hf O O O O Hf O O O O O Hf Hf Hf O O Hf Hf O O Hf O Hf Hf Hf Al Al O Al Ac O O Al O O O O Al O Al Ac O O O O", "tags": "11101000101010011001111111101001000111111101001000110011101000000100001011211122222121222121112122121111212211212121222222112212221211111211211211111111111111111111", "positions_angstrom": [[4.645, 1.147, 10.808], [2.492, 7.382, 9.717], [5.358, 8.62, 14.406], [7.817, 4.798, 8.196], [3.414, 5.907, 11.809], [1.522, 1.25, 6.445], [5.402, 3.393, 7.939], [4.64, 0.647, 6.576], [6.776, 10.358, 13.014], [2.52, 8.545, 5.625], [4.304, 4.406, 9.996], [1.077, 5.396, 6.926], [4.807, 0.017, 9.65], [9.558, 6.74, 8.157], [8.636, 4.002, 7.04], [9.584, 0.869, 9.378], [2.177, 6.618, 11.073], [3.071, 0.876, 6.331], [10.462, 2.067, 8.799], [1.682, 7.783, 12.044], [0.562, 7.064, 18.421], [7.622, 7.025, 9.816], [3.362, 0.668, 13.218], [10.515, 4.247, 10.943], [10.267, 9.488, 17.465], [2.139, 6.55, 18.369], [6.722, 8.89, 13.568], [1.106, 8.886, 6.343], [7.397, 1.399, 10.72], [4.436, 5.568, 5.944], [0.708, 10.421, 5.882], [0.47, 2.985, 10.05], [4.964, 9.688, 5.943], [10.241, 6.297, 6.738], [1.336, 2.779, 5.84], [1.498, 7.63, 13.645], [5.621, 5.048, 14.07], [2.726, 8.324, 14.442], [4.156, 1.676, 12.257], [8.758, 0.528, 10.713], [5.544, 4.684, 12.445], [9.222, 5.045, 10.365], [2.011, 4.146, 6.472], [9.432, 1.016, 12.136], [1.316, 8.785, 7.969], [4.153, 4.334, 8.424], [3.41, 3.159, 12.126], [5.995, 3.208, 6.415], [0.04, 7.7, 5.96], [4.352, 5.691, 7.565], [9.986, 3.873, 12.416], [1.134, 5.397, 10.879], [7.597, 3.036, 6.309], [9.241, 5.176, 6.07], [3.238, 9.987, 9.721], [4.191, 4.521, 11.594], [7.175, 8.416, 10.598], [9.753, 3.099, 7.781], [8.463, 9.42, 10.633], [5.626, 4.54, 5.55], [3.855, 8.33, 7.864], [4.02, 8.399, 6.234], [4.667, 7.1, 5.498], [5.421, 1.825, 5.811], [1.115, 1.322, 7.99], [5.885, 9.299, 10.002], [2.792, 3.655, 7.825], [5.012, 0.698, 8.161], [2.661, 8.774, 8.886], [3.067, 4.83, 5.43], [5.561, 2.056, 12.974], [8.626, 5.834, 9.126], [3.9, 0.953, 18.116], [0.348, 4.522, 17.341], [2.203, 1.567, 23.24], [4.209, 5.822, 14.417], [4.023, 3.706, 19.159], [5.766, 0.017, 19.523], [7.452, 7.964, 22.813], [2.201, 5.378, 21.718], [0.452, 7.965, 22.816], [0.453, 2.714, 22.815], [7.453, 6.491, 21.425], [8.146, 7.415, 18.562], [0.452, 9.216, 21.231], [2.763, 6.389, 16.894], [0.453, 1.243, 21.426], [5.703, 6.819, 23.239], [0.453, 3.966, 21.233], [0.342, 3.568, 19.137], [9.2, 9.258, 23.187], [0.624, 1.732, 17.474], [2.332, 5.298, 19.414], [9.1, 2.509, 19.099], [9.201, 1.567, 23.239], [9.233, 10.204, 19.572], [3.953, 7.964, 22.817], [7.451, 1.242, 21.425], [9.786, 9.076, 15.466], [5.702, 5.378, 21.717], [2.52, 1.616, 15.848], [2.082, -0.192, 19.532], [5.37, 1.039, 15.625], [5.326, 5.261, 19.555], [2.202, 6.818, 23.242], [9.576, 5.151, 19.608], [5.701, 0.129, 21.715], [9.202, 6.817, 23.241], [3.362, 3.534, 17.323], [2.191, 2.661, 19.354], [3.95, 3.964, 21.234], [4.248, 7.446, 15.65], [7.452, 9.215, 21.23], [6.379, 6.349, 18.316], [3.95, 9.214, 21.232], [5.588, 8.103, 18.99], [2.2, 9.259, 23.19], [2.201, 0.129, 21.716], [0.452, 6.492, 21.426], [9.202, 0.129, 21.714], [5.702, 1.568, 23.24], [5.701, 4.01, 23.192], [3.909, 9.211, 16.803], [2.629, 7.94, 19.067], [7.452, 2.714, 22.816], [3.952, 1.242, 21.427], [9.426, 0.627, 15.7], [3.952, 6.49, 21.429], [7.45, 3.965, 21.232], [2.199, 4.009, 23.192], [5.89, 1.107, 17.551], [9.202, 5.378, 21.717], [7.36, 9.133, 19.19], [5.856, 2.782, 18.849], [7.707, 4.864, 17.801], [3.254, -0.13, 15.057], [3.95, 9.507, 18.92], [9.202, 4.007, 23.189], [7.415, 10.198, 17.519], [0.628, 9.002, 19.166], [5.702, 9.26, 23.189], [9.174, 0.891, 17.697], [9.479, 5.967, 17.651], [3.952, 2.713, 22.817], [7.564, 3.304, 18.581], [0.676, 1.268, 15.635], [5.668, 6.554, 16.605], [6.221, 2.252, 14.647], [9.022, 6.356, 13.47], [7.585, 2.187, 17.143], [5.476, 3.748, 15.021], [9.606, 2.363, 13.308], [9.568, 7.051, 15.975], [0.057, 8.364, 13.781], [1.228, 10.126, 15.278], [7.011, 5.775, 14.283], [7.126, 1.407, 12.421], [8.044, 8.605, 14.468], [2.477, 1.927, 17.67], [2.297, 4.266, 15.231], [6.912, 7.936, 12.172], [0.373, 2.546, 14.49], [7.856, 2.352, 13.8], [1.19, 6.094, 14.037]]}, "run_times": ["melt and quench of 2 cells with the learned potential PET-MAD, 64 runs (164 atoms): 2,962 to 7,570 s each on 4 vCPUs (AMD EPYC).", "r²SCAN relaxation, 128 runs (164 atoms): 256 to 1,338 s each on 16 vCPUs (AMD EPYC, Intel Xeon).", "HSE06 single point, 4 runs (164 atoms): 573 to 1,251 s each on 16 vCPUs (AMD EPYC, Intel Xeon)."]}